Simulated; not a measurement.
{"formula": "Tl2ZrF6", "space_group": "P4_2/mnm", "property": "effective masses", "method": {"name": "r²SCAN without spin–orbit coupling or phonons, as the bare bands' conductivity masses, averaged over each edge's carriers at 300 K", "program": "The DFT code and BoltzTraP2 26.3.1", "known_error": "Without spin–orbit coupling, masses in compounds of Tl, Pb, Bi, Po or At can be far off, and in our tests on two lead chalcogenides were about four times the measured ones or more."}, "notes": ["A carrier's mass is the harmonic mean over directions.", "The distance to the next band is the least at one k-point, among the states within 0.1 eV of the edge.", "Spin–orbit coupling on its heavy atoms can change the masses markedly.", "Coordinates of k are in the reciprocal axes of the conventional cell.", "The remaining notes are on the crystal's structure and ground state.", "The gap of a halide in r²SCAN is typically 25 to 35% too narrow, by our tests.", "With spin–orbit coupling a gap in r²SCAN is usually too narrow, so it needn't be nearer the real one than the gap without."], "caution": "The crystal's structure or ground state is in some doubt; see the notes after the results.", "structure": {"cell": {"a": 5.678, "c": 11.965}, "sites": [["Tl", "4e", 0, 0, 0.3371], ["Zr", "2a", 0, 0, 0], ["F", "4f", 0.2523, 0.2523, 0], ["F", "8j", 0.3275, 0.3275, 0.3774]], "relaxed_in": "r²SCAN", "starting_structure": "a calculated one from the Open Quantum Materials Database"}, "values": {"electron_mass_mₑ": 0.92, "electron_masses_by_direction_mₑ": {"in the ab plane": 1.1, "along c": 0.73}, "electron_density_of_states_mass_mₑ": 2.3, "effective_density_of_conduction_states_at_300_K_per_cm3": 9e+19, "conduction_bottom_at": "near k = (0.4, 0, 0)", "distance_to_the_next_conduction_band_eV": 0.0, "hole_mass_mₑ": 1.5, "hole_masses_by_direction_mₑ": {"in the ab plane": 2.0, "along c": 1.0}, "hole_density_of_states_mass_mₑ": 1.5, "effective_density_of_valence_states_at_300_K_per_cm3": 4.5e+19, "valence_top_at": "Γ", "distance_to_the_next_valence_band_eV": 0.28}, "ground_state": {"method": "r²SCAN", "program": "dft", "energy_above_hull_meV_per_atom": 44, "magnetic_order": "none"}, "notes_on_the_results": {"notes": ["The remaining notes are on the crystal's structure and ground state.", "The crystal lies 44 meV per atom above another structure of this formula, one built by analogy with a form of K₂ZrF₆, in space group C2/c."]}, "run_times": {"this_property": ["r²SCAN single point with band energies, 2 runs (18 atoms, 32 k-points): 14 s (bands at 1 k-point) and 23 s (bands at 24 k-points) on 4 vCPUs (Intel Xeon).", "r²SCAN single point with band energies, 5 runs (18 atoms, 32 k-points): from 6 s (bands at 86 k-points) to 32 s (bands at 320 k-points) on 16 vCPUs, summing to 76 s.", "BoltzTraP2, band interpolation and Boltzmann transport (18 atoms, 7 bands, 449 irreducible k-points): 6 s on 4 vCPUs (AMD EPYC).", "Together these used 23 vCPU-minutes."]}}